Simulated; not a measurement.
{"formula": "Pd14PtSe", "space_group": "Amm2", "property": "magnetic ground state among collinear orders", "method": {"name": "r²SCAN", "program": "dft", "known_error": "On metals with no moment on V to Ni or in an f shell in our tests, it told rightly whether a magnet has a net moment or is an antiferromagnet in 4 of 7, gave moments to 7 of 18 that have no magnetic order, and made weak magnets' moments several times too large. Its competing phases and elements may have used any of our builds. Put on one zero, their energies agreed within 0.13 meV per atom in nine of ten, but about one magnetic run in fifty ended in another state."}, "notes": ["The moments are spins alone, and a site's is that within a sphere whose radius is about 0.4 of its atom's shortest bond.", "A label such as Pd1 counts that element's sites, in the structure's order.", "The values with spin–orbit coupling rest on a further run, with no atom moved and the spins started along c. All the others leave it out."], "caution": "Some of these results are doubtful; see the notes after them.", "values": {"magnetic_order": "ferromagnetic", "kind_of_order_is_decided_in_this_method": false, "net_moment_μB_per_formula_unit": 4.11, "magnetisation_T": 0.2, "site_moments_μB": {"Pd1": 0.37, "Pd2": 0.27, "Pd3": 0.33, "Pd4": 0.31, "Pd5": 0.38, "Pd6": 0.16, "Pd7": 0.25, "Pt": 0.28}, "spin_polarisation_at_fermi_level_percent": -49, "with_spin_orbit": {"sizes_of_spin_moments_μB": {"Pd": {"from": 0.11, "to": 0.31}, "Pt": 0.18}, "net_spin_moment_μB_per_formula_unit": 3.08}, "without_it_on_the_same_k_points": {"sizes_of_spin_moments_μB": {"Pd": {"from": 0.16, "to": 0.37}, "Pt": 0.27}, "net_spin_moment_μB_per_formula_unit": 3.94}, "list_of_orders": [{"order": "parallel spins", "energy_meV_per_magnetic_atom": 0}, {"order": "no moments", "energy_meV_per_magnetic_atom": 5.6}]}, "structure": {"cell": {"a": 9.086, "b": 5.601, "c": 9.553}, "sites": [["Pd", "2a", 0, 0, 0], ["Pd", "2a", 0, 0, 0.4986], ["Pd", "4c", 0.2454, 0, 0.6711], ["Pd", "4c", 0.2485, 0, 0.1742], ["Pd", "4d", 0, 0.2496, 0.7502], ["Pd", "4e", 0.5, 0.2448, 0.6027], ["Pd", "8f", 0.252, 0.2487, 0.9225], ["Pt", "2b", 0.5, 0, 0.3451], ["Se", "2b", 0.5, 0, 0.8867]], "relaxed_in": "r²SCAN", "starting_structure": "a calculated one from the Alexandria database"}, "ground_state": {"method": "r²SCAN", "program": "dft", "energy_above_hull_meV_per_atom": 78}, "notes_on_the_results": {"notes": ["By their coarse meshes of k-points, the list's energies can be several meV off.", "The polarisation is averaged over about 0.1 eV, and is negative since it favours the minority spin.", "The magnetic order is undecided, since the lowest states are too close to rank with confidence. One of them has no moments, and the values are for another. The pairs that Se bridges at over 140° are Pd–Se–Pd at 5.30 Å (165°) and 5.54 Å (172°); and Pt–Se–Pt at 5.60 Å (164°). DFT often gives a metal weak moments that the real one lacks, so this one's may not be real.", "This is the lowest state found from 48 collinear starts. The list's distances and energies, per magnetic atom, are from rougher runs with fewer k-points, on the structure relaxed from parallel spins. With the two compared states relaxed and with the full k-points, the best other state lies 2.5 meV per magnetic atom higher. The atoms that count as magnetic here are 6/7 of the Pd and all of the Pt."]}}